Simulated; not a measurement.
{"formula": "Pb", "space_group": "Fm-3m", "property": "sound speeds, the Debye temperature, and rough estimates of the thermal conductivity", "method": {"name": "Christoffel's equation for sound, starting from the crystal as relaxed in revTPSS", "program": "VASP 6.6.1", "run_in": "revTPSS", "by_quantity": ["Debye temperature, longitudinal speed of sound, transverse speed of sound: revTPSS, from the elastic constants"], "in_general": "The elastic constants, from strained cells in the ground state's own method, give the speeds and the Debye temperature. Cahill's model gives the conductivity of a glass, and Slack's formula a rough one for the crystal, with no scattering calculated and the anharmonicity guessed from Poisson's ratio. In our test on 51 measured crystals, with r²SCAN's elastic constants, Slack's was typically off by a factor of 2.6, either way. The ground state's own program gives the stresses. Our own scripts fit the elastic constants to them, and apply the published formulas."}, "structure": {"cell": {"a": 4.94}, "sites": [["Pb", "4a", 0, 0, 0]], "relaxed_in": "revTPSS", "starting_structure": "a measured one from the Crystallography Open Database"}, "values": {"longitudinal_sound_speed_of_a_polycrystal_in_km/s": 2.4, "shear_sound_speed_of_a_polycrystal_in_km/s": 1.1, "Debye_mean_of_the_sound_speeds_in_km/s": 1.22, "highest_sound_speed_in_any_direction_in_km/s": 2.6, "lowest_sound_speed_in_any_direction_in_km/s": 0.78, "acoustic_impedance_of_a_polycrystal_in_MRayl": 27.5, "Debye_temperature_from_the_elastic_constants_in_K": 117, "least_lattice_thermal_conductivity_at_300_K_by_Cahill's_model_in_W/(m_K)": 0.26, "lattice_thermal_conductivity_at_300_K_by_Slack's_formula_in_W/(m_K)": null}, "notes_on_the_results": {"notes": ["Sound, from the elastic constants by VASP's revTPSS: in a polycrystal 2.40 km/s lengthwise and 1.10 in shear, from a bulk modulus of 47.4 GPa, a shear modulus of 13.9 GPa and a density of 11.42 g/cm³. Its acoustic impedance is 27.5 MRayl.", "The three waves' speeds in km/s are 2.23, 1.39 and 1.39 along a. Over all directions they range from 0.78 to 2.60.", "Debye temperature: 117 K, from a mean speed of 1.22 km/s, which is over the single crystal's directions and weights the slowest waves most.", "Cahill's model gives 0.26 W/(m K) at 300 K for the conductivity that its lattice would have as a glass, which is roughly the least that it could have.", "In revTPSS it is a metal, whose electrons carry and scatter heat, so Slack's estimate is left out."]}, "run_times": {"this_calculation": ["The learned potential PET-OMat, finite-difference Hessian to precondition DFT's relaxation, 2 runs (1 atom): 1 s each on 4 vCPUs (AMD EPYC).", "VASP, revTPSS relaxation in a fixed cell for the elastic constants, 2 runs (1 atom, 23×23×23 k-mesh, 1 step): 2.1 to 2.3 min each on 16 vCPUs.", "Together these used 71 vCPU-minutes."]}}